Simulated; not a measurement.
{"formula": "Y2CoNiAl4", "space_group": "Amm2", "property": "orbital make-up of the electronic states", "method": {"name": "r²SCAN, with Löwdin's projections of the states", "program": "our DFT code", "known_error": "In our tests on 61 crystals, our DFT code and VASP agreed within 0.05 eV on a centre and 1 point on a share nine times in ten, but another choice of orbitals often changes a share by 10 to 60% of itself, and typically moves a centre by 0.1 eV, or by 0.3 for an early metal's d and 0.7 for a metal's p."}, "notes": ["Our DFT code projects the states on free atoms' orbitals, made orthogonal by Löwdin's method, and our own script averages over energy, so counts and shares are approximate.", "A shell's centre is the mean energy of the middle 80% of its filled states, over all its element's atoms, and its marks are the means around their 10% and 90% points. Its count includes its share of the bonds, so a formally empty shell has one too.", "Energies are from the Fermi level, and states are counted down to −12 eV, or −17 for Y 4d and Al 3p. A shell may have gaps between its marks, so its centre is a mean and needn't be a level. Weight in a distant band can pull a mark far out, and the centre too.", "Densities of states are of both spins, and are converged to about 5%, except beside narrow peaks and in dips. Those at the Fermi level are averaged over about 0.1 eV, so beside a steep edge they take in its tail.", "The rest of the states lies in shells that aren't named, such as most elements' outer s, or in no orbital, as between the atoms. Most metals' empty p shells aren't projected on, so their neighbours' counts and shares take in part of that weight.", "The d shell of Y is wide enough to take in part of the neighbours' states, so its weight in the filled states and at the Fermi level can be too high.", "The remaining notes are on the crystal's structure and ground state.", "r²SCAN puts the magnetic metals Cr, Fe and Co too low in energy beside many of their compounds, so one that has been made can seem unstable, most of all where that element is among its competing phases."], "structure": {"cell": {"a": 6.9, "b": 4.01, "c": 10.237}, "sites": [["Y", "2a", 0, 0, 0], ["Y", "2b", 0.5, 0, 0.1169], ["Co", "2a", 0, 0, 0.2727], ["Ni", "2b", 0.5, 0, 0.8411], ["Al", "4c", 0.1928, 0, 0.7214], ["Al", "4c", 0.3051, 0, 0.3947]], "relaxed_in": "r²SCAN", "starting_structure": "a calculated one from the Open Quantum Materials Database"}, "values": {"filled_shells": {"Y 4d": {"electrons_per_atom": 2.1, "centre_eV": -2.12, "lower_mark_eV": -5.6, "upper_mark_eV": -0.3}, "Co 3d": {"electrons_per_atom": 8.0, "centre_eV": -1.4, "lower_mark_eV": -2.7, "upper_mark_eV": -0.5}, "Ni 3d": {"electrons_per_atom": 8.9, "centre_eV": -2.12, "lower_mark_eV": -3.2, "upper_mark_eV": -1.2}, "Al 3p": {"electrons_per_atom": 2.3, "centre_eV": -2.78, "lower_mark_eV": -6.3, "upper_mark_eV": -0.5}}, "states_at_the_fermi_level_per_eV_per_atom": 0.61, "mean_states_per_eV_per_atom_in_ranges_from_the_fermi_level": {"−1.5 to 0 eV": 0.95, "−0.3 to 0 eV": 0.69, "0 to 0.3 eV": 0.49, "0 to 1.5 eV": 0.42}, "shares_at_the_fermi_level_percent": {"Y 4d": 33, "Al 3p": 32, "Co 3d": 19, "Ni 3d": 7, "the rest": 10}, "states_at_the_fermi_level_per_eV_per_atom_of_its_element": {"Y 4d": 0.8, "Co 3d": 0.91, "Ni 3d": 0.34, "Al 3p": 0.38}}, "ground_state": {"method": "r²SCAN", "program": "our DFT code", "energy_above_hull_meV_per_atom": 6, "magnetic_order": "none"}, "notes_on_the_results": {"notes": ["Within 1.5 eV of the Fermi level the density of states, per eV and atom and averaged over about 0.1 eV, is highest (1.37) at the lower end of that range. Within 1.5 eV of the Fermi level it is lowest (0.24) at +0.75 eV."]}, "run_times": {"this_property": ["Our DFT code, r²SCAN single point with density of states (8 atoms, 500 k-points, 3,240-point k-mesh for the density of states): 34 s on 16 vCPUs (AMD EPYC)."]}}